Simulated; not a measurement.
{"title": "A matched pair for the selective deposition of Y₂O₃: Y(MeCp)₃, with aniline as the inhibitor, on TiN(100) and on HfO₂", "precursor": "Y(MeCp)₃ [tris(methylcyclopentadienyl)yttrium]", "inhibitor": "aniline", "co-reactant": "H₂O [water]", "series": ["Selective deposition: each precursor, after aniline, on two surfaces. The first is bare TiN(100), and the second is amorphous HfO₂ with 6.7 OH per nm²"], "method": "Plane-wave PAW DFT, on periodic slabs. Learned potentials quenched any glass and proposed the poses and paths, and r²SCAN+rVV10 refined the lowest, so it gives the structures, bond lengths and charges. The other functionals' energies are single points on those structures, with hybrids only where the slab has a gap. A lower pose or path may exist, and only a few sorts of first reaction were searched. On a layer those were up to three sorts at what is left of the surface, and one attack on the inhibitor.", "known_errors": "Such calculations failed our test of whether they predict a measured selectivity. A kinetic rule, which we fixed beforehand, turned their energies into a call of growth on one surface, on the other, or with no selectivity. It was right for 22 of 50 published cases (44%), where always saying “no selectivity” is right for 25. Of the 25 selective cases it got 6 and had 3 backwards, and it called 9 of the other 25 selective. Where all the functionals agreed it was right for 19 of 38. On 24 further cases it got 11, as does that same guess. This tests the slabs, the energies and that rule together, and says nothing of any one energy's accuracy. The simpler comparisons of rates that are given here weren't tested themselves, and neither they nor the methods' agreement should be read as a forecast of whether or where a film grows. Each surface is one small, ideal patch, which is taken to stay as it is. A rate is that of the most reactive site that was found, however scarce, so a face with few such sites can seem as reactive as one with many. Steps, grain boundaries, dirt, later reactions, the precursor's decomposition in the gas and the growth of nuclei are left out, so a ratio of first steps' rates isn't a film's selectivity. This method's transition states missed our check against measurements: r²SCAN+rVV10 put 18 of 19, mostly of small molecules on silicon and metals, lower against the gas than experiments do, and was off by 0.38 eV on average (76% of their mean size, or 3.7 decades in a rate at 250 °C), and rev-vdW-DF2 by 0.30 eV (59%). A second check judged r²SCAN+rVV10's mean errors by pass marks that we fixed beforehand. Its measurements are mostly of small molecules, and its desorptions mostly of weakly bound ones, near 200 K. The 55 free-energy barriers to desorption from metals were 22% off, mostly too high, which passes, but is no better than guessing one value for all (rev-vdW-DF2 was 30% off, mostly too low, and misses). Without Au and Ag r²SCAN+rVV10's error is 32%, which would miss. The 31 on bare oxides and graphite were 18% off, which passes (rev-vdW-DF2 was 29% off, and misses). The 20 prefactors of desorption were 1.5 decades off, mostly too high, which only just passes, but is no better than guessing one value for all. The 16 free-energy barriers to a first reaction on metals were 26% off, mostly too low, which misses (rev-vdW-DF2 was 26% off, mostly too low, and misses). The 14 free-energy barriers to a layer's decomposition on metals were 51% off, mostly too high, which misses, and is no better than guessing one value for all (rev-vdW-DF2 was 50% off, and misses). The worst was four times too high, in a perfect layer that left its fragments no free site, and 3 more layers gave no value. The 10 chances that a precursor reacts at a collision were 4.2 decades off, too high in 8, which misses, and is no better than guessing one value for all (rev-vdW-DF2 was 4.0 decades off, too high in 8, and misses). About half of those references are our estimates from the dose that saturates a face, whereas the calculation is for its best site. The 12 chances that H₂ or CH₄ reacts at a collision with a metal were 1.6 decades off, too high in 12, which passes (rev-vdW-DF2 was 1.0 decades off, too high in 10, and passes). The 43 full layers' densities were 27% off, which misses. On metals the outcome was right for 42 of 43 molecules that react on heating, and 18 of 27 that leave whole, which misses. Another 5 of its slowest cases hadn't ended. No rate was checked for a precursor of Mo, Ru or Hf, on a native oxide, or for any precursor on a layer. ", "definitions": "Energies are electronic ones, in eV, with no zero-point term. A binding energy, a top and a reaction energy count from the surface and the molecule apart, and are negative where they lie lower. A reaction's top is its highest saddle, or what stands in for one, and its products may lie higher still. Its barrier is that top above the whole molecule's bound state, as it's given. No barrier was searched between that state and the gas or a path's start, so the desorption barrier is taken as the binding's size. A reaction's values are those of the site where its path was followed, and its product may lie lower at another. A table of the fastest reaction's rates takes each method's own fastest at each temperature. But on a layer each reaction's way in from the gas was followed too, and gives the top where it's the harder step. A layer's loss counts from the intact layer, with any co-reactant apart. It's that of one of the better-held molecules, so a weaker one may go sooner, and the last ones later. A method that has no value for it is given r²SCAN+rVV10's in the fates. Those and the uptakes are a freshly dosed layer's, before any co-reactant. A star marks what is bound to the surface, and ·H a molecule or ligand that has taken up a hydrogen.", "rates": {"about": "Rates are by transition-state theory, from each named method's energies on r²SCAN+rVV10's structures, with a value for each temperature. The spread is the range of the methods' logarithms. rev-vdW-DF2 and optB88-vdW are close kin, so their agreement shows little. Gases are ideal, with their translation, rigid rotation, symmetry number and spin. Calculated vibrations are r²SCAN+rVV10's harmonic ones, of the whole molecule and of the surface's light atoms that it engages. A small imaginary one counts as real, and any under 50 cm⁻¹ is raised to that. Estimated vibrations come from a rule of ours, which turns a gas's rigid motions into soft vibrations and is fitted to calculated ones, so their prefactors are only typical ones. On 919 calculated states, most of them outside that fit, it misses the free energy's thermal part by 12% on average (about 13-fold in a rate at 280 °C), and by far more with bulky ligands, so it's shifted to match a like calculated state where there is one. For a bulky precursor that is bonded or reacting on an insulator's layer, that shift instead comes from fits of ours to how tightly its structure is held, made on about 4,000 calculated states. With each face left out in turn, they miss those states' thermal part by 5% on average (about threefold in a rate at 250 °C). They're less sure in the most crowded states, and at a top that is no saddle. On a conductor's layer the same fits are used, and are less sure, since they were made on insulators. They're corrected there by half of their mean miss on the clean face, for that precursor or else for others. Every site is taken to cover 0.2 nm², to match the calculated one, to ignore its neighbours and to trap each molecule that strikes it while it's empty. Desorption follows from that by detailed balance. “At once” marks a constant over kT/h, about 10¹³ s⁻¹, where this theory fails and no spread is given. A reaction's rate is how fast an unreacted site is converted for good, if that were its only reaction. A product can fall back until its by-product leaves, or until a further step uses it up, which is assumed to take a second. Only the time that a site spends unreacted is counted, so a rate can exceed that step's. A layer's group that leaves as a molecule counts as lost only once it's in the gas. An H atom that splits off an arriving molecule on a metal is assumed not to return. The rate includes the wait for a molecule, so it can't exceed the collisions, and methods that all reach that limit may still differ on the barrier. Tunnelling, other conformers and a weakly bound molecule's free gliding are left out, so the spread isn't the whole error. These are single steps on an ideal face, and not rates of growth.", "celsius": [150, 250, 350], "pressures_Pa": {"precursor": 10, "inhibitor": 100, "co-reactant": 100}}, "surfaces": {"TiN(100)": {"is": "bare TiN(100)", "work_function_eV": {"r²SCAN+rVV10": 2.79}}, "HfO₂": {"is": "amorphous HfO₂ with 6.7 OH per nm²", "note": "This is one patch of 1.2 nm² of one glass, whose sites differ from each other and from other patches'.", "slab's_band_edges_from_the_vacuum_eV": {"r²SCAN+rVV10": {"highest_filled": -5.69, "lowest_empty": -1.4}, "HSE06-D3(BJ)": {"highest_filled": -6.39, "lowest_empty": -1.07}}}}, "precursor_on_the_clean_surfaces": {"TiN(100)": {"cell": "1.16 nm², 104 atoms before the gas, 3×3 k-points and 510 eV", "whole_molecule": {"held_by": "no bond or hydrogen bond, going by distances", "shortest_distances_Å": {"its C to the face's Ti": 2.69}, "its_most_stretched_bond": "Y–C, by 3%", "bader_charge_of_the_bound_molecule_e": -0.08, "binding_energy_eV": {"r²SCAN+rVV10": -1.13, "rev-vdW-DF2": -0.92, "optB88-vdW": -1.16, "spread": "0.24 eV (21%)"}, "vibrations": "calculated", "desorption": {"log10_prefactor_per_second_at_250_C": 18.0, "log10_rate_constant_per_second": {"r²SCAN+rVV10": [5.5, 7.9, 9.5], "rev-vdW-DF2": [8.0, 10.0, 11.2], "optB88-vdW": [7.6, 9.2]}}}, "fastest_reaction_by_r²SCAN+rVV10_at_250_C": {"equation": "Y(MeCp)₃ → C₁₈H₂₀Y* + H*, by C–H scission, on the face's metal atoms", "doubts": ["Some of these results are doubtful; see the notes after them."], "sort": "scission of one of its C–H bonds on the face's metal atoms", "lengths_at_its_top_Å": {"C–H, parting": 1.46}, "bader_charge_of_the_gas's_atoms_at_its_end_e": -1.18, "reaction_energy_eV": {"rev-vdW-DF2": -0.81, "optB88-vdW": -1.23}, "vibrations": "calculated", "log10_prefactor_per_second_at_250_C": 13.1, "notes_on_the_results": {"doubts": ["By r²SCAN+rVV10 at 250 °C its H could return within a second, so its rate holds only if that H is carried off."]}}, "other_reactions": [{"equation": "Y(MeCp)₃ → Y(MeCp)₂* + MeCp*", "doubts": ["Some of these results are doubtful; see the notes after them."], "r²SCAN+rVV10": {"reaction_energy_eV": -1.44}, "notes_on_the_results": {"doubts": ["At 250 °C its product mostly falls back.", "One of its bonds parts where no saddle was located, so its saddle is that of another stage.", "On its path the molecule comes near its periodic image, so the values include that contact."]}}, {"equation": "Y(MeCp)₃ → C₁₈H₂₀Y* + H*, by C–H scission, with the H going to the face's N", "r²SCAN+rVV10": {"reaction_energy_eV": -0.34}, "notes_on_the_results": {"doubts": ["At 250 °C its product mostly falls back."]}}]}, "HfO₂": {"cell": "1.19 nm², 105 atoms before the gas, 1×1 k-points and 540 eV", "doubts": ["Some of these results are doubtful; see the notes after them."], "whole_molecule": {"held_by": "1 bond between its Y and the face's O", "shortest_distances_Å": {"its Y to the face's O": 2.32}, "its_most_stretched_bond": "Y–C, by 6%", "bader_charge_of_the_bound_molecule_e": -0.01, "binding_energy_eV": {"r²SCAN+rVV10": -1.64, "rev-vdW-DF2": -1.33, "optB88-vdW": -1.64, "HSE06-D3(BJ)": -1.71, "ωB97M-V": -1.69, "spread": "0.38 eV (23%)"}, "vibrations": "calculated", "desorption": {"log10_prefactor_per_second_at_250_C": 19.7, "log10_rate_constant_per_second": {"r²SCAN+rVV10": [1.4, 5.0, 7.3], "rev-vdW-DF2": [5.2, 8.0, 9.9], "optB88-vdW": [5.0, 7.3], "HSE06-D3(BJ)": [0.6, 4.3, 6.7], "ωB97M-V": [0.9, 6.9]}}}, "fastest_reaction_by_r²SCAN+rVV10_at_250_C": {"equation": "O–H* + Y(MeCp)₃ → O–Y(MeCp)₂* + MeCpH", "sort": "exchange of its MeCp with the face's O–H", "lengths_at_its_top_Å": {"O–H, parting": 1.29, "H–C, forming": 1.35, "Y–O, forming": 2.2}, "reaction_energy_with_the_by_product_in_the_gas_eV": {"r²SCAN+rVV10": -1.79, "rev-vdW-DF2": -1.62, "optB88-vdW": -1.89, "HSE06-D3(BJ)": -1.97, "ωB97M-V": -1.86, "spread": "0.35 eV (20%)"}, "desorption_barrier_of_the_by_product_eV": "The products lie under 0.1 eV higher apart than where the path ended, which may be a strained state.", "vibrations": "calculated", "log10_prefactor_per_second_at_250_C": 12.6, "notes_on_the_results": {"doubts": ["A path with a saddle 0.26 eV lower was passed over, for its poorer product or its other stages."]}}, "notes_on_the_results": {"doubts": ["The bound molecule comes within 2.8 Å of its periodic image, so its energy includes that contact."]}}}, "inhibitor_on_the_clean_surfaces": {"TiN(100)": {"cell": "1.16 nm², 104 atoms before the gas, 3×3 k-points and 510 eV", "whole_molecule": {"held_by": "1 bond between its N and the face's Ti", "shortest_distances_Å": {"its N to the face's Ti": 2.37}, "bader_charge_of_the_bound_molecule_e": -0.05, "binding_energy_eV": {"r²SCAN+rVV10": -1.35, "rev-vdW-DF2": -1.16, "optB88-vdW": -1.31, "spread": "0.19 eV (14%)"}, "vibrations": "calculated", "desorption": {"log10_prefactor_per_second_at_250_C": 17.6, "log10_rate_constant_per_second": {"r²SCAN+rVV10": [2.8, 5.7, 7.6], "rev-vdW-DF2": [5.0, 7.5, 9.1], "optB88-vdW": [3.2, 6.0, 7.9], "spread": [2.2, 1.8]}}}, "fastest_reaction_by_r²SCAN+rVV10_at_250_C": {"equation": "aniline → NHPh* + H*, by N–H scission, with the H going to the face's N", "doubts": ["Some of these results are doubtful; see the notes after them."], "sort": "scission of its N–H bond at the face's N", "lengths_at_its_top_Å": {"N–H, parting": 1.37, "H–N, forming": 1.25}, "bader_charge_of_the_gas's_atoms_at_its_end_e": -0.31, "reaction_energy_eV": {"r²SCAN+rVV10": -0.71, "rev-vdW-DF2": -0.42, "optB88-vdW": -0.57, "spread": "0.29 eV (41%)"}, "vibrations": "calculated and estimated", "log10_prefactor_per_second_at_250_C": 12.7, "notes_on_the_results": {"doubts": ["By r²SCAN+rVV10 at 250 °C its H could return within a second, so its rate holds only if that H is carried off."]}}, "other_reactions": [{"equation": "aniline → C₆H₆N* + H*, by C–H scission, on the face's metal atoms", "doubts": ["Some of these results are doubtful; see the notes after them."], "r²SCAN+rVV10": {"reaction_energy_eV": -0.55}, "notes_on_the_results": {"doubts": ["Its reaction energy is that of a lower form of the product, to which no way was calculated."]}}, {"equation": "aniline → C₆H₆N* + H*, by C–H scission, with the H going to the face's N", "r²SCAN+rVV10": {"reaction_energy_eV": -0.03}, "notes_on_the_results": {"doubts": ["At 250 °C its product mostly falls back."]}}]}, "HfO₂": {"cell": "1.19 nm², 105 atoms before the gas, 1×1 k-points and 540 eV", "whole_molecule": {"held_by": "1 bond between its N and the face's Hf and 1 hydrogen bond between its H and the face's O", "shortest_distances_Å": {"its N to the face's Hf": 2.45, "its H to the face's O": 1.93}, "bader_charge_of_the_bound_molecule_e": 0.05, "binding_energy_eV": {"r²SCAN+rVV10": -1.4, "rev-vdW-DF2": -1.18, "optB88-vdW": -1.42, "HSE06-D3(BJ)": -1.54}, "vibrations": "calculated", "desorption": {"log10_prefactor_per_second_at_250_C": 18.3, "log10_rate_constant_per_second": {"r²SCAN+rVV10": [6.0, 8.0], "rev-vdW-DF2": [5.7, 8.1, 9.7], "optB88-vdW": [2.8, 5.8, 7.8], "HSE06-D3(BJ)": [1.4, 6.9], "ωB97M-V": [1.9, 7.2]}}}, "fastest_reaction_by_r²SCAN+rVV10_at_250_C": {"equation": "OH* + aniline → NHPh* + H₂O", "sort": "condensation of its N–H with the face's O–H group", "lengths_at_its_top_Å": {"N–H, parting": 1.44, "H–O, forming": 1.11, "Hf–N, forming": 2.28}, "reaction_energy_with_the_by_product_in_the_gas_eV": {"r²SCAN+rVV10": 0.28, "rev-vdW-DF2": 0.39, "optB88-vdW": 0.29, "HSE06-D3(BJ)": 0.1, "ωB97M-V": 0.25, "spread": "0.29 eV (104%)"}, "desorption_barrier_of_the_by_product_eV": {"r²SCAN+rVV10": 0.63, "rev-vdW-DF2": 0.58, "optB88-vdW": 0.65, "HSE06-D3(BJ)": 0.58, "ωB97M-V": 0.6, "spread": "0.07 eV (11%)"}, "vibrations": "calculated", "log10_prefactor_per_second_at_250_C": 13.2}, "other_reactions": [{"equation": "aniline → aniline*, which only swaps a proton with the face", "doubts": ["Some of these results are doubtful; see the notes after them."], "r²SCAN+rVV10": {"reaction_energy_eV": -1.37}, "notes_on_the_results": {"doubts": ["At 250 °C its product mostly falls back.", "Its saddle is very loose, or another motion's.", "Bonds other than its own changed too, and the energies include that.", "Its product is the whole molecule again, so its energy is no scission's, and its rate is only that of the swap."]}}]}}, "inhibitor_layers": {"TiN(100)": {"form": "a layer of C₆H₆N from aniline, held by N–Ti bonds (aniline → C₆H₆N* + ½ H₂)", "doubts": ["Some of these results are doubtful; see the notes after them."], "molecules_in_the_cell": 8, "height_Å": 6.5, "bonds_to_the_face": {"N–Ti": {"for_each_molecule": 1.0, "mean_Å": 1.97}}, "share_of_the_face_hidden_from_above": 0.92, "widest_opening_from_above_Å": 0.9, "widest_opening_with_one_missing_Å": 2.0, "energy_of_adding_the_first_eV": {"r²SCAN+rVV10": -1.27, "rev-vdW-DF2": -0.99, "optB88-vdW": -1.19, "spread": "0.28 eV (22%)"}, "loss_by_H₂O": {"equation": "C₆H₆N* + H₂O → aniline + OH*", "note": "In r²SCAN+rVV10 its top is crossed far faster than this, and the rate is set by the escape of what leaves.", "reaction_energy_with_the_by_product_adsorbed_eV": {"r²SCAN+rVV10": -1.43, "rev-vdW-DF2": -1.23}, "reaction_energy_with_the_by_product_in_the_gas_eV": {"r²SCAN+rVV10": 0.3, "rev-vdW-DF2": 0.34, "optB88-vdW": 0.52, "spread": "0.22 eV (73%)"}, "the_same_with_the_product_settled_to_a_lower_form_which_the_rates_do_not_use_eV": {"r²SCAN+rVV10": 0.02, "rev-vdW-DF2": 0.1, "optB88-vdW": 0.26, "spread": "0.24 eV"}, "vibrations": "calculated"}, "notes_on_the_results": {"doubts": ["The program warned of the cell with 4 molecules (density in vacuum).", "The program warned of the cell with 5 molecules (density in vacuum).", "The program warned of the cell with 6 molecules (density in vacuum).", "The program warned of the cell with 7 molecules (density in vacuum).", "The program warned of the cell with 8 molecules (density in vacuum).", "The program warned of the cell with 9 molecules (density in vacuum).", "The program warned of the layer with a hole (density in vacuum)."]}}, "HfO₂": {"form": "a layer of C₆H₆N from aniline, held by N–Hf bonds, in place of some of the face's OH (aniline + OH* → C₆H₆N* + H₂O)", "molecules_in_the_cell": 5, "molecules_per_nm2": 4.2, "height_Å": 4.2, "bonds_to_the_face": {"N–Hf": {"for_each_molecule": 1.6, "mean_Å": 2.26}}, "share_of_the_face_hidden_from_above": 0.95, "widest_opening_from_above_Å": 1.2, "widest_opening_with_one_missing_Å": 2.3, "face's_protons_left_in_the_cell": {"O–H": 3}, "energy_of_adding_the_first_eV": {"r²SCAN+rVV10": 0.23, "rev-vdW-DF2": 0.34, "optB88-vdW": 0.24, "HSE06-D3(BJ)": 0.04, "ωB97M-V": 0.19, "spread": "0.30 eV (130%)"}, "loss_by_heat": {"equation": "C₆H₆N* + H* → aniline", "doubts": ["Some of these results are doubtful; see the notes after them."], "reaction_energy_with_the_by_product_in_the_gas_eV": {"r²SCAN+rVV10": 1.11, "rev-vdW-DF2": 0.84, "optB88-vdW": 1.06, "HSE06-D3(BJ)": 1.26, "ωB97M-V": 1.13, "spread": "0.42 eV (38%)"}, "vibrations": "calculated and estimated", "log10_rate_per_molecule_per_second": {"r²SCAN+rVV10": [4.8, 6.9], "rev-vdW-DF2": [4.3, 6.7, 8.0], "optB88-vdW": [0.9, 4.2, 6.4], "HSE06-D3(BJ)": [0.2, 5.9], "ωB97M-V": [0.3, 3.7, 6.0]}, "notes_on_the_results": {"doubts": ["A stretch of its way has no located saddle, and a higher one may lie there.", "Its top has no imaginary vibration among the atoms that were moved, so it's very flat, or needs more of the face to move.", "The layer is crowded, in that its weakest molecule gains 0.5 eV less than a lone one in r²SCAN+rVV10. Any one molecule's loss can relieve that, so a fast loss may only thin the layer."]}}, "loss_by_H₂O": {"equation": "C₆H₆N* + H₂O → aniline + OH*", "doubts": ["Some of these results are doubtful; see the notes after them."], "reaction_energy_with_the_by_product_in_the_gas_eV": {"r²SCAN+rVV10": -0.2, "rev-vdW-DF2": -0.23, "optB88-vdW": -0.03, "HSE06-D3(BJ)": 0.04, "ωB97M-V": -0.04, "spread": "0.27 eV (135%)"}, "vibrations": "calculated", "notes_on_the_results": {"doubts": ["A stretch of its way has no located saddle, and a higher one may lie there.", "One of its bonds parts where no saddle was located, so its saddle is that of another stage.", "The layer is crowded, in that its weakest molecule gains 0.5 eV less than a lone one in r²SCAN+rVV10. Any one molecule's loss can relieve that, so a fast loss may only thin the layer."]}}, "notes_on_the_results": {"doubts": ["At 200 °C, with the inhibitor at 100 Pa and what it gives off at 0.1 Pa, this layer's free energy is about 1.2 eV a cell above that of the clean face, by r²SCAN+rVV10 and a lone molecule's thermal terms. So it would fill only with more of the inhibitor, or less of that gas."]}}}, "precursor_on_a_full_layer": {"TiN(100)": {"cell": "1.78 nm², with 264 atoms in the slab and its layer, 2×2 k-points and a cutoff of 510 eV", "not_searched": ["The clean face's reaction Y(MeCp)₃ → C₁₈H₂₀Y* + H*, by C–H scission, with the H going to the face's N wasn't searched here."], "whole_molecule": {"held_by": "no bond or hydrogen bond, going by distances", "shortest_distances_Å": {"its C to an inhibitor's H": 2.52}, "height_of_its_Y_above_the_undisturbed_layer's_highest_heavy_atom_Å": 4.6, "bader_charge_of_the_bound_molecule_e": -0.01, "binding_energy_eV": {"r²SCAN+rVV10": -0.55, "rev-vdW-DF2": -0.47, "optB88-vdW": -0.76, "spread": "0.29 eV (53%)"}, "vibrations": "estimated", "desorption": {"log10_rate_constant_per_second": {"r²SCAN+rVV10": [12.9, "at once", "at once"], "rev-vdW-DF2": ["at once", "at once", "at once"], "optB88-vdW": [10.5, 12.0, 13.0]}}}}, "HfO₂": {"note": "These take the layer as given, though r²SCAN+rVV10 doesn't show it to stay at 150 or 250 or 350 °C.", "cell": "1.19 nm², with 160 atoms in the slab and its layer, 1×1 k-points and a cutoff of 540 eV", "whole_molecule": {"held_by": "no bond or hydrogen bond, going by distances", "bader_charge_of_the_bound_molecule_e": 0.0, "binding_energy_eV": {"r²SCAN+rVV10": -0.87, "rev-vdW-DF2": -0.76, "optB88-vdW": -1.11, "HSE06-D3(BJ)": -0.91, "ωB97M-V": -1.02, "spread": "0.35 eV (40%)"}, "vibrations": "estimated", "desorption": {"log10_prefactor_per_second_at_250_C": 18.2, "log10_rate_constant_per_second": {"r²SCAN+rVV10": [9.1, 10.9, 12.0], "rev-vdW-DF2": [10.4, 11.9, 12.9], "optB88-vdW": [6.4, 8.7, 10.2], "HSE06-D3(BJ)": [8.7, 10.5, 11.7], "ωB97M-V": [7.4, 9.5, 10.9], "spread": [4.0, 3.2, 2.7]}}}}}, "precursor_on_a_layer_with_one_molecule_missing": {"TiN(100)": {"cell": "1.78 nm², with 251 atoms in the slab and its layer, 2×2 k-points and a cutoff of 510 eV", "not_searched": ["The clean face's reaction Y(MeCp)₃ → C₁₈H₂₀Y* + H*, by C–H scission, with the H going to the face's N wasn't searched here."], "whole_molecule": {"held_by": "no bond or hydrogen bond, going by distances", "shortest_distances_Å": {"its H to an inhibitor's H": 2.16}, "height_of_its_Y_above_the_undisturbed_layer's_highest_heavy_atom_Å": 2.6, "bader_charge_of_the_bound_molecule_e": -0.01, "binding_energy_eV": {"r²SCAN+rVV10": -0.81, "rev-vdW-DF2": -0.66, "optB88-vdW": -1.03, "spread": "0.37 eV (46%)"}, "vibrations": "estimated", "desorption": {"log10_prefactor_per_second_at_250_C": 18.2, "log10_rate_constant_per_second": {"r²SCAN+rVV10": [9.9, 11.5, 12.6], "rev-vdW-DF2": [11.7, 12.9, "at once"], "optB88-vdW": [7.3, 9.4, 10.8], "spread": [null]}}}, "fastest_reaction_by_r²SCAN+rVV10_at_250_C": {"equation": "Y(MeCp)₃ → C₁₈H₂₀Y* + H*, by C–H scission, with the H going to an inhibitor's N", "doubts": ["Some of these results are doubtful; see the notes after them."], "sort": "scission of one of its C–H bonds at an inhibitor's N", "reaction_energy_eV": {"r²SCAN+rVV10": 0.78, "rev-vdW-DF2": 1.1, "optB88-vdW": 0.7, "spread": "0.40 eV (51%)"}, "vibrations": "estimated", "notes_on_the_results": {"doubts": ["Its energy rises all the way to its products, with no transition state. By r²SCAN+rVV10 at 250 °C its product mostly falls back, so its rate rests on the assumed further step, and would be higher if that is quicker."]}}}, "HfO₂": {"note": "These take the layer as given, though r²SCAN+rVV10 doesn't show it to stay at 150 or 250 or 350 °C.", "cell": "1.19 nm², with 149 atoms in the slab and its layer, 1×1 k-points and a cutoff of 540 eV", "whole_molecule": {"held_by": "no bond or hydrogen bond, going by distances", "shortest_distances_Å": {"its Y to an inhibitor's C": 3.35}, "height_of_its_Y_above_the_undisturbed_layer's_highest_heavy_atom_Å": 1.2, "bader_charge_of_the_bound_molecule_e": -0.01, "binding_energy_eV": {"r²SCAN+rVV10": -0.99, "rev-vdW-DF2": -0.84, "optB88-vdW": -1.23, "HSE06-D3(BJ)": -1.02, "ωB97M-V": -1.16, "spread": "0.39 eV (39%)"}, "vibrations": "estimated", "desorption": {"log10_prefactor_per_second_at_250_C": 18.2, "log10_rate_constant_per_second": {"r²SCAN+rVV10": [7.8, 9.8, 11.1], "rev-vdW-DF2": [9.5, 11.2, 12.3], "optB88-vdW": [4.9, 7.5, 9.2], "HSE06-D3(BJ)": [7.4, 9.5, 10.9], "ωB97M-V": [5.7, 8.1, 9.7], "spread": [4.6, 3.7]}}}, "other_reactions": [{"equation": "O–H* + Y(MeCp)₃ → O–Y(MeCp)₂* + MeCpH", "doubts": ["Some of these results are doubtful; see the notes after them."], "r²SCAN+rVV10": {"reaction_energy_with_the_by_product_in_the_gas_eV": -0.02}, "notes_on_the_results": {"doubts": ["Its saddle wasn't followed down to the reactants and the products.", "The search drew one of the face's own O atoms 2.4 Å up, and the energies include that. No barrier to that was calculated.", "The search drew one of the face's own O atoms 2.4 Å up in the products, and the energies include that. No barrier to that was calculated.", "Other bonds changed too, or an inhibitor was pushed up, and the energies include that."]}}]}}, "comparison": {"about": "These are calculated steps on ideal slabs, and no forecast of whether or where a film grows, even where the methods agree. A rule that we built on such steps called 22 of 50 published cases of selective deposition rightly (44%), where always saying “no selectivity” gets 25. What follows comes from the same states as the rates above. The precursor's uptake is how often an empty site gains it for at least a second. Where the bound molecule stays that long, every collision is assumed to count, less any that a calculated saddle before that state turns back. Otherwise it's the collisions times the chance of its likeliest reaction that leaves its central atom there. It has a range where a product can fall back or carry that atom off, or where the whole molecule, if it ignored its neighbours, would fill most sites but leaves within a second, as the further step that uses that state up takes a second or no time. Where r²SCAN+rVV10 has a by-product leave within that second, its calculated exit is the further step, and gives no range. By our own criterion the inhibitor stays where a lone molecule takes the layer's form within 100 s at 100 Pa, and then can't return to the gas within a second. A form that loses an H to a metal, or an acidic one to a bare metallic nitride's N or a metal's adsorbed O (whose hop to the metal is assumed), stays instead unless it's over 0.2 eV uphill in free energy, with that H adsorbed or gone as H₂ at 0.1 Pa, and always where we lack the H's energy. The layer is then taken to be complete, unless heat removes one of its molecules, or takes one over the top of a scission on a metal (other than a β hydrogen's), within a second, which may only thin it, and the precursor then has no rate. Nor has it where a form that wouldn't last crosses such a top, or loses one of two fragments other than H, sooner than it returns to the gas. Otherwise, where no form stays the surface is taken to be clean, though a few molecules may still break there, and where only another form does, whose layer wasn't calculated, the precursor has no rate. A layer is full by our own cut-off on what a further molecule gains, and a missing molecule's site is as it was before the inhibitor came. Further bonds, cross-links and reactions of a molecule's leftover ligands are left out, and only a few sorts of loss were searched. A form that has given off a by-product is assumed not to return, though on a hydroxylated oxide it might, by taking a neighbouring OH's proton.", "the_inhibitor's_fate": {"TiN(100)": {"note": "These leave out its decomposition, which has no calculated rate.", "r²SCAN+rVV10": ["stays unless it decomposes", "stays unless it decomposes", "stays unless it decomposes"], "rev-vdW-DF2": ["stays unless it decomposes", "stays unless it decomposes", "stays unless it decomposes"], "optB88-vdW": ["stays unless it decomposes", "stays unless it decomposes", "stays unless it decomposes"]}, "HfO₂": {"r²SCAN+rVV10": ["thins or decomposes", "thins or decomposes", "thins or decomposes"], "rev-vdW-DF2": ["thins or decomposes", "thins or decomposes", "thins or decomposes"], "optB88-vdW": ["thins or decomposes", "thins or decomposes", "thins or decomposes"], "HSE06-D3(BJ)": ["thins or decomposes", "thins or decomposes", "thins or decomposes"], "ωB97M-V": ["reacts too slowly to stay", "thins or decomposes", "thins or decomposes"]}}, "log10_of_the_precursor's_uptake_on_TiN(100)_over_that_on_HfO₂": {"without the inhibitor": {"r²SCAN+rVV10": ["-2.7 to -0.1", "-3.5 to -0.9", "-3.6 to -1.7"], "rev-vdW-DF2": ["-6.9 to -2.6", "-6.5 to -3.3", "-5.9 to -3.4"], "optB88-vdW": ["-3.2 to 0.0", "-3.5 to -0.4", "-3.7 to -1.1"], "spread": [4.2, 3.0, 2.3]}}, "at_250_C": {"without the inhibitor": "By r²SCAN+rVV10, on TiN(100) the precursor is taken up by reacting (Y(MeCp)₃ → C₁₈H₂₀Y* + H*, by C–H scission, on the face's metal atoms), at about 10^1 s⁻¹, or at about 10^3 s⁻¹ if the product of another path (Y(MeCp)₃ → Y(MeCp)₂* + MeCp*), which can fall back, is used up at once. On TiN(100) that holds only if the H that it loses doesn't return. On HfO₂ the precursor is taken up by reacting (O–H* + Y(MeCp)₃ → O–Y(MeCp)₂* + MeCpH), at about 10^4 s⁻¹. Its calculated uptake is left undecided between the two by r²SCAN+rVV10 and optB88-vdW, but at least tenfold faster on HfO₂ by rev-vdW-DF2. It's over 1 s⁻¹ on both by r²SCAN+rVV10 and optB88-vdW."}}, "run_times": {"about": "Measured hours of all the calculations that this pair draws on, most of which other records share. A card is a GPU.", "programs": ["dft", "dft", "PET-MAD-S 1.6.0", "simple-dftd3 1.7"], "r²SCAN+rVV10": {"core_hours": 2801.76}, "rev-vdW-DF2": {"core_hours": 198.03}, "optB88-vdW": {"core_hours": 249.74}, "HSE06-D3(BJ)": {"core_hours": 81.34, "card_hours": 0.15}, "ωB97M-V": {"core_hours": 235.57, "card_hours": 0.31}, "searches, and other runs": {"core_hours": 1032.32, "card_hours": 0.35}}}